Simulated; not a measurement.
{"material": "amorphous HfSiO₄", "defect": "Ba in place of Hf", "method": "These results are calculated by density functional theory, in the hybrid HSE06 unless a key names another functional. The film is modelled by 6 periodic cells, with no surface, which were chosen from 8 for a low energy, a wide gap and few dangling bonds. First the learned potential PET-MAD-S 1.6 quenched them from the melt at about 70 K/ps, with springs to keep hot anions from pairing. r²SCAN then aged each by keeping whichever of over 100 local disturbances lowered it, and r²SCAN+rVV10 relaxed it to zero stress. Plain r²SCAN then relaxed its atoms once more. Each site is a random Hf atom of a cell. The film only relaxes about the defect, and isn't melted or annealed with it, so an impurity that was there during growth may be bonded otherwise. Our plane-wave PAW DFT code relaxed each charge at fixed volume and spin, first in r²SCAN (500 eV) from distorted starts and from the neighbouring charges' structures, and then in HSE06 (450 eV) from the best of those, at Γ. Spin–orbit coupling and zero-point motion are left out. Charged cells have Kumagai and Oba's correction, and vertical levels that of Gake et al., both in our own code, with the film's dielectric constants from perturbation theory in r²SCAN, at Γ in one to three of its cells.", "known_error": "In our tests, mostly on vacancies, H and main-group guests in oxides and nitrides, a site's thermodynamic level in HSE06 moved by 0.05 eV in VASP at the same structures (root mean square), by 0.2 in a cell four times as large, and by 0.2 with 60% more starts, which moved a mean of six sites by 0.1. Most hardly moved, and a few by 1 eV or more. Those starts moved HSE06's vertical levels by 0.4 eV, and formation energies in both HSE06 and r²SCAN by 0.2, apart from two sites in Si₃N₄. Where we compared them, HSE06's gaps of such cells lay from about 1.5 eV under measured ones (SiO₂ and AlN) to about 1 over (Nb₂O₅), so whether a level near an edge is in a real film's gap isn't settled.", "check_against_measurements": "In HSE06, eleven vertical levels in amorphous oxides were 0.9 eV from measured absorption, photoemission and detrapping energies (root mean square), which misses our bar of 0.6, though an absorption also has the attraction that these leave out. The error in a change was 1.2 eV, against 2.1 for predicting none. HSE06's thermodynamic levels in two silicate glasses failed against redox potentials in melts: under 80% of pairs were in order, and changes were worse than predicting none. A melt compensates each charge and these cells don't, and the errors follow the defect's charge, by about 1 eV for each unit.", "definitions": "A level is the Fermi level at which two relaxed charges are equal in energy, whatever barrier lies between them. A vertical level keeps the atoms of its first charge, and has no attraction between electron and hole. Each method's edges are its own highest filled and lowest empty levels of the same cell with nothing added. They can be tail states, and they and the film's own traps can lie on the miscoordinated atoms that a fast quench leaves. U is the level at which a charge gains an electron less that at which it loses one. It is given only at sites where every carrier is on or beside the defect, and the spin on the Ba changes in both steps with no bond between anions made or broken, so its mean needn't be the difference of the mean levels. A carrier counts as spread if under about half of it lies in a sphere of 15 atoms' volume. So small a cell can't hold a shallow, hydrogen-like state. A state with no unpaired electron is spin-restricted. Each method has its own state of each charge, which is the lowest that it found, except that one with a spread carrier has to be 0.7 eV lower to count, and one with a carrier trapped elsewhere 0.5 eV. Charges that weren't tried can be lower, as the film itself can trap further carriers. A bond is any contact within 0.45 Å of the covalent radii's sum that no third atom bridges at over 80°. Formation energies have the Fermi level at the method's own valence edge, and exchange atoms with bcc Ba and hcp Hf. They leave out what the glass itself gained, where undoing the defect shows a gain. If the Ba held all the change, its formal valence would be the charge plus 4. An atom's spin or share is that in its Voronoi cell.", "charges_tried": ["0", "−1", "−2"], "site": "4 of 6", "place_angstrom": [7.79, 4.68, 6.71], "bonds_of_the_Hf_that_was_there_in_r2scan": "O at 1.88, O at 2.10, O at 2.10, O at 2.14, O at 2.17, O at 2.22 Å", "the_host_cells_atoms_by_number_of_bonds_in_r2scan": {"Hf": {"5": 4, "6": 9, "7": 5}, "O": {"2": 37, "3": 33, "4": 2}, "Si": {"4": 18}}, "structure_before_relaxing_made_from_the_r2scan_host": {"lattice_angstrom": [[11.671, 0.136, -0.065], [0.136, 11.793, 0.113], [-0.066, 0.114, 11.023]], "positions_angstrom": {"Hf1": [11.41, 11.2, 8.56], "Hf2": [4.65, 9.94, 5.41], "Hf3": [6.62, 8.73, 2.95], "Hf4": [5.67, 0.86, 3.98], "Hf5": [9.27, 8.8, 1.05], "Hf6": [10.23, 3.2, 1.16], "Hf7": [3.83, 8.27, 1.97], "Hf8": [5.29, 6.45, 5.55], "Hf9": [5.61, 5.52, 9.22], "Hf10": [6.31, 8.98, 8.08], "Hf11": [10.28, 2.3, 8.36], "Hf12": [6.39, 11.01, 0.47], "Hf13": [8.24, 10.66, 5.15], "Hf14": [5.71, 2.35, 0.66], "Hf15": [7.97, 11.83, 8.65], "Hf16": [9.15, 7.39, 5.7], "Hf17": [9.25, 2.15, 4.93], "O18": [7.54, 10.64, 6.95], "O19": [0.67, 1.09, 8.43], "O20": [11.48, 3.58, 7.49], "O21": [1.17, 6.86, 9.68], "O22": [1.81, 2.32, 6.34], "O23": [0.93, 4.69, 5.54], "O24": [10.71, 7.82, 8.32], "O25": [3.38, 10.98, 4.02], "O26": [9.76, 3.53, 10.1], "O27": [8.96, 8.13, 10.3], "O28": [9.8, 1.26, 1.34], "O29": [9.29, 5.88, 3.7], "O30": [0.27, 10.84, 6.74], "O31": [4.72, 10.29, 7.57], "O32": [9.98, 5.2, 1.3], "O33": [6.14, 0.87, 2.03], "O34": [3.28, 0.73, 7.89], "O35": [2.2, 9.01, 2.75], "O36": [5.1, 0.8, 10.74], "O37": [0.75, 9.47, 9.25], "O38": [7.55, 3.04, 0.27], "O39": [1.28, 7.79, 7.23], "O40": [2.63, 3.85, 2.88], "O41": [7.49, 4.55, 8.91], "O42": [5.82, 8.44, 6.19], "O43": [0.48, 3.04, 1.47], "O44": [7.77, 3.82, 4.8], "O45": [8.24, 8.19, 7.69], "O46": [6.71, 10.28, 9.63], "O47": [8.19, 11.91, 10.83], "O48": [2.85, 3.02, 0.34], "O49": [10.01, 11.86, 4.85], "O50": [3.21, 7.4, 0.32], "O51": [4.95, 3.49, 9.88], "O52": [6.02, 0.78, 8.04], "O53": [11.15, 2.63, 5.03], "O54": [9.58, 10.19, 8.83], "O55": [1.72, 5.28, 0.78], "O56": [2.62, 9.2, 5.48], "O57": [9.0, 2.96, 6.75], "O58": [11.02, 7.04, 5.2], "O59": [4.76, 8.36, 3.94], "O60": [8.16, 2.05, 8.95], "O61": [5.77, 5.23, 7.15], "O62": [3.35, 5.34, 9.81], "O63": [4.64, 2.51, 4.15], "O64": [10.49, 0.72, 9.95], "O65": [5.55, 7.44, 8.97], "O66": [5.17, 9.63, 1.46], "O67": [9.67, 0.57, 7.51], "O68": [6.45, 5.68, 0.0], "O69": [5.45, 6.95, 2.13], "O70": [7.2, 4.95, 2.42], "O71": [1.85, 6.92, 4.72], "O72": [10.32, 10.45, 0.78], "O73": [4.59, 5.15, 4.21], "O74": [0.56, 10.4, 4.23], "O75": [7.75, 9.99, 1.79], "O76": [9.26, 3.27, 3.03], "O77": [0.17, 5.55, 3.18], "O78": [9.28, 5.81, 6.89], "O79": [6.27, 10.54, 4.17], "O80": [7.31, 6.32, 5.37], "O81": [7.77, 7.42, 1.72], "O82": [2.49, 3.04, 8.75], "O83": [10.49, 7.73, 2.14], "O84": [10.0, 9.55, 5.61], "O85": [8.04, 8.71, 4.37], "O86": [7.51, 0.94, 4.7], "O87": [4.97, 3.69, 1.9], "O88": [4.8, 0.22, 5.76], "O89": [3.67, 6.99, 6.59], "Si90": [9.37, 8.56, 8.81], "Si91": [6.72, 6.18, 1.47], "Si92": [3.33, 3.66, 9.94], "Si93": [0.61, 7.98, 8.66], "Si94": [10.43, 6.18, 2.49], "Si95": [9.82, 11.92, 0.34], "Si96": [11.12, 10.73, 5.34], "Si97": [4.7, 0.16, 7.4], "Si98": [4.22, 3.85, 3.33], "Si99": [2.11, 9.98, 4.02], "Si100": [0.49, 3.26, 6.1], "Si101": [2.05, 1.76, 7.84], "Si102": [0.53, 5.99, 4.7], "Si103": [2.3, 6.34, 10.68], "Si104": [8.12, 3.38, 9.85], "Si105": [1.89, 3.8, 1.45], "Si106": [8.33, 4.56, 3.47], "Si107": [2.34, 7.66, 6.06], "Ba108": [7.79, 4.68, 6.71]}}, "gap_in_hse06_ev": 5.93, "gap_in_r2scan_ev": 4.77, "levels": [{"charges": "0/−1", "above_valence_edge_in_hse06_ev": 2.4, "below_conduction_edge_in_hse06_ev": 3.53, "above_valence_edge_in_r2scan_ev": 1.38, "notes_on_hse06": ["Here the spin changes on the atoms beside the Ba, and hardly on the Ba itself."]}, {"charges": "−1/−2", "above_valence_edge_in_hse06_ev": 1.65, "below_conduction_edge_in_hse06_ev": 4.29, "above_valence_edge_in_r2scan_ev": 0.9, "notes_on_hse06": ["Here the spin changes on the atoms beside the Ba, and hardly on the Ba itself."]}, {"charges": "0/−2", "above_valence_edge_in_hse06_ev": 2.03, "below_conduction_edge_in_hse06_ev": 3.91, "above_valence_edge_in_r2scan_ev": 1.14}], "vertical_levels": [{"from_charge": "−1", "to_charge": "−2", "above_valence_edge_in_hse06_ev": 3.77, "below_conduction_edge_in_hse06_ev": 2.16}, {"from_charge": "−2", "to_charge": "−1", "above_valence_edge_in_hse06_ev": 0.21, "below_conduction_edge_in_hse06_ev": 5.72}], "states_in_hse06": [{"charge": "0", "unpaired_electrons": 0, "carriers": "on or beside the defect", "lowest_of_the_charges_tried_at_fermi_levels": "below 2.03 eV", "formation_energy_in_r2scan_ev": 4.25, "bonds_of_the_added_Ba": "O at 2.57, O at 2.61, O at 2.65, O at 2.73, O at 2.83, O at 2.90, O at 2.95, O at 3.08, O at 3.21 Å", "new_bonds_between_anions": ["O78–O80 at 1.46 Å"], "other_minima": [{"uncorrected_energy_over_this_in_hse06_ev": -0.24, "unpaired_electrons": 0, "carriers": "some trapped elsewhere in the film"}, {"uncorrected_energy_over_this_in_hse06_ev": 1.12, "unpaired_electrons": 2, "carriers": "some trapped elsewhere in the film"}], "unpaired_electrons_tried_in_either_method": [0, 2], "starts": {"HSE06": 4, "r²SCAN": 19}, "largest_force_ev_per_angstrom": 0.032, "relaxed_positions_of_atoms_that_moved_over_0.15_angstrom": {"Hf2": [4.69, 9.74, 5.48], "Hf4": [5.45, 0.67, 3.91], "Hf6": [10.38, 3.22, 1.07], "Hf8": [5.28, 6.36, 5.75], "Hf10": [6.48, 8.96, 8.06], "Hf14": [5.55, 2.33, 0.66], "Hf16": [8.86, 7.48, 5.57], "Hf17": [9.33, 2.22, 4.72], "O21": [1.13, 6.86, 9.92], "O23": [1.04, 4.79, 5.67], "O24": [10.91, 7.84, 8.34], "O25": [3.54, 11.2, 3.92], "O29": [9.29, 5.93, 3.54], "O31": [4.77, 10.14, 7.67], "O32": [10.36, 5.23, 1.23], "O33": [5.98, 0.76, 1.99], "O35": [2.21, 9.27, 2.77], "O37": [0.73, 9.54, 9.54], "O38": [7.39, 2.92, 0.21], "O39": [1.71, 8.04, 7.64], "O40": [2.68, 3.67, 3.01], "O41": [7.35, 4.56, 8.98], "O42": [6.12, 8.4, 6.13], "O43": [0.62, 2.9, 1.44], "O44": [7.84, 3.74, 4.62], "O45": [8.45, 8.08, 7.6], "O48": [3.05, 2.98, 0.42], "O53": [11.23, 2.8, 4.89], "O55": [1.82, 5.18, 0.96], "O56": [2.54, 9.57, 5.49], "O57": [9.12, 2.68, 6.57], "O58": [10.62, 6.65, 5.65], "O59": [4.68, 8.52, 3.86], "O60": [8.07, 2.08, 8.83], "O61": [5.09, 5.15, 7.27], "O63": [4.67, 2.43, 4.44], "O65": [5.71, 7.41, 8.84], "O67": [9.66, 0.45, 7.63], "O68": [6.11, 5.72, 0.09], "O70": [7.26, 4.96, 2.26], "O71": [1.35, 7.32, 5.1], "O73": [4.56, 5.06, 4.4], "O74": [0.64, 10.77, 4.23], "O76": [9.38, 3.39, 2.84], "O77": [0.17, 5.79, 3.42], "O78": [7.44, 6.04, 6.13], "O80": [7.16, 6.36, 4.73], "O82": [2.41, 2.94, 8.85], "O84": [10.04, 9.58, 5.41], "O85": [8.12, 8.8, 4.23], "O86": [7.39, 0.91, 4.62], "O87": [5.06, 3.52, 2.15], "O88": [4.8, 0.03, 5.83], "O89": [3.77, 7.59, 6.21], "Si90": [9.52, 8.49, 8.79], "Si93": [0.73, 8.06, 8.92], "Si97": [4.68, 0.0, 7.45], "Si98": [4.25, 3.73, 3.54], "Si99": [2.18, 10.32, 3.99], "Si102": [0.33, 6.07, 5.0], "Si103": [2.31, 6.27, 10.83], "Si105": [2.01, 3.68, 1.55], "Si107": [2.25, 8.07, 6.16], "Ba108": [6.49, 3.03, 6.68]}}, {"charge": "−1", "unpaired_electrons": 1, "carriers": "on or beside the defect", "formation_energy_in_r2scan_ev": 5.63, "correction_included_in_hse06_ev": 0.14, "bonds_of_the_added_Ba": "O at 2.56, O at 2.61, O at 2.67, O at 2.77, O at 2.87, O at 2.89, O at 2.97, O at 3.01, O at 3.10 Å", "atoms_with_most_spin": [{"atom": "O78", "spin": 0.7, "from_the_added_atom_angstrom": 3.0, "bonds": "Hf at 2.03, Hf at 2.15, Ba at 3.01 Å"}, {"atom": "O80", "spin": 0.28, "from_the_added_atom_angstrom": 4.4, "bonds": "Hf at 2.11, Hf at 2.17, Hf at 2.22 Å"}], "other_minima": [{"uncorrected_energy_over_this_in_hse06_ev": 0.28, "unpaired_electrons": 1}], "unpaired_electrons_tried_in_either_method": [1], "starts": {"HSE06": 3, "r²SCAN": 16}, "largest_force_ev_per_angstrom": 0.029, "relaxed_positions_of_atoms_that_moved_over_0.15_angstrom": {"Hf2": [4.74, 9.74, 5.5], "Hf3": [6.66, 8.59, 3.1], "Hf4": [5.52, 0.63, 3.92], "Hf10": [6.49, 8.97, 8.09], "Hf11": [10.18, 2.35, 8.25], "Hf13": [8.39, 10.79, 5.17], "Hf16": [8.63, 7.3, 5.55], "Hf17": [9.31, 2.32, 4.74], "O21": [1.14, 6.9, 9.89], "O23": [1.01, 4.91, 5.75], "O24": [10.93, 7.86, 8.31], "O25": [3.66, 11.22, 3.9], "O29": [9.19, 5.91, 3.58], "O30": [0.37, 10.99, 6.75], "O31": [4.77, 10.16, 7.7], "O32": [10.29, 5.25, 1.27], "O35": [2.25, 9.32, 2.76], "O37": [0.73, 9.59, 9.48], "O38": [7.43, 2.92, 0.21], "O39": [1.75, 8.1, 7.63], "O40": [2.65, 3.66, 2.99], "O41": [7.31, 4.55, 8.96], "O42": [6.12, 8.42, 6.18], "O44": [7.74, 3.78, 4.58], "O45": [8.44, 8.07, 7.59], "O49": [10.11, 12.15, 4.85], "O53": [11.19, 2.97, 4.91], "O55": [1.81, 5.24, 0.96], "O56": [2.56, 9.62, 5.47], "O57": [9.09, 2.78, 6.6], "O58": [10.5, 6.66, 5.67], "O59": [4.7, 8.51, 3.88], "O60": [8.06, 2.08, 8.84], "O61": [5.03, 5.19, 7.25], "O63": [4.66, 2.38, 4.38], "O65": [5.69, 7.44, 8.88], "O68": [6.09, 5.7, 0.04], "O70": [7.21, 4.93, 2.18], "O71": [1.24, 7.42, 5.12], "O73": [4.55, 5.0, 4.37], "O74": [0.78, 10.99, 4.18], "O76": [9.31, 3.39, 2.83], "O77": [0.09, 5.8, 3.48], "O78": [7.32, 5.9, 6.24], "O79": [6.35, 10.43, 4.27], "O80": [6.91, 6.76, 4.33], "O81": [7.66, 7.43, 1.57], "O84": [10.22, 9.84, 5.4], "O85": [8.28, 8.87, 4.34], "O87": [5.01, 3.47, 2.1], "O88": [4.83, 0.04, 5.84], "O89": [3.75, 7.58, 6.14], "Si90": [9.53, 8.5, 8.75], "Si91": [6.56, 6.21, 1.44], "Si93": [0.75, 8.1, 8.89], "Si96": [11.29, 11.05, 5.27], "Si97": [4.67, 0.01, 7.46], "Si98": [4.23, 3.68, 3.5], "Si99": [2.27, 10.39, 3.96], "Si100": [0.49, 3.42, 6.12], "Si102": [0.24, 6.15, 5.06], "Si106": [8.25, 4.58, 3.31], "Si107": [2.25, 8.11, 6.13], "Ba108": [6.43, 3.06, 6.67]}}, {"charge": "−2", "unpaired_electrons": 0, "lowest_of_the_charges_tried_at_fermi_levels": "above 2.03 eV", "formation_energy_in_r2scan_ev": 6.53, "correction_included_in_hse06_ev": 0.49, "bonds_of_the_added_Ba": "O at 2.62, O at 2.66, O at 2.68, O at 2.69, O at 2.83, O at 2.94, O at 2.96, O at 3.00, O at 3.11 Å", "unpaired_electrons_tried_in_either_method": [0], "starts": {"HSE06": 2, "r²SCAN": 10}, "largest_force_ev_per_angstrom": 0.041, "relaxed_positions_of_atoms_that_moved_over_0.15_angstrom": {"Hf3": [6.68, 8.45, 3.21], "Hf4": [5.58, 0.85, 3.86], "Hf5": [9.16, 8.7, 0.95], "Hf6": [10.46, 3.13, 1.18], "Hf7": [3.79, 8.47, 1.88], "Hf8": [5.16, 6.26, 5.77], "Hf9": [5.9, 5.62, 8.94], "Hf13": [8.35, 10.82, 5.11], "Hf14": [5.52, 2.24, 0.64], "Hf16": [8.26, 7.08, 5.76], "Hf17": [9.31, 2.42, 4.83], "O20": [11.39, 3.71, 7.63], "O21": [1.03, 6.86, 9.89], "O22": [1.77, 2.63, 6.46], "O23": [0.87, 5.11, 5.94], "O24": [10.92, 7.92, 8.22], "O25": [3.61, 11.26, 3.95], "O26": [9.71, 3.39, 10.25], "O27": [9.07, 8.01, 10.18], "O28": [9.95, 1.19, 1.39], "O29": [9.07, 5.88, 3.42], "O32": [10.47, 5.12, 1.33], "O33": [6.15, 0.6, 1.91], "O34": [3.29, 0.83, 7.73], "O35": [2.21, 9.36, 2.74], "O37": [0.74, 9.56, 9.47], "O38": [7.37, 2.84, 0.3], "O39": [1.84, 8.09, 7.67], "O40": [2.76, 3.66, 3.02], "O41": [7.58, 4.53, 9.08], "O43": [0.76, 2.83, 1.44], "O44": [7.76, 3.93, 4.68], "O48": [3.28, 3.1, 0.48], "O49": [10.13, 12.29, 4.93], "O50": [3.03, 7.41, 0.42], "O53": [11.17, 3.15, 5.0], "O55": [1.79, 5.18, 0.98], "O56": [2.58, 9.53, 5.43], "O57": [9.07, 2.8, 6.7], "O58": [10.15, 6.5, 5.76], "O59": [4.72, 8.7, 3.74], "O61": [4.74, 5.08, 7.39], "O62": [3.17, 5.35, 9.87], "O63": [4.49, 2.33, 4.85], "O66": [4.93, 9.74, 1.04], "O68": [6.05, 5.67, -0.05], "O69": [5.29, 7.01, 2.09], "O70": [6.97, 4.86, 2.21], "O71": [0.77, 7.64, 5.33], "O73": [4.68, 4.88, 4.41], "O74": [0.81, 11.1, 4.18], "O75": [7.63, 9.78, 1.81], "O76": [9.19, 3.33, 2.81], "O77": [-0.03, 5.86, 3.64], "O78": [6.97, 6.02, 6.91], "O80": [6.75, 6.72, 4.42], "O81": [7.64, 7.3, 1.58], "O82": [2.44, 2.94, 8.99], "O84": [10.18, 9.92, 5.03], "O85": [8.1, 8.79, 4.63], "O86": [7.44, 1.08, 4.62], "O87": [5.13, 2.75, 2.59], "O88": [4.97, 0.11, 5.79], "O89": [3.38, 7.15, 5.79], "Si90": [9.51, 8.52, 8.72], "Si91": [6.48, 6.18, 1.37], "Si93": [0.75, 8.08, 8.86], "Si96": [11.25, 11.1, 5.19], "Si98": [4.23, 3.5, 3.76], "Si99": [2.24, 10.39, 3.96], "Si100": [0.44, 3.58, 6.25], "Si102": [-0.04, 6.24, 5.21], "Si103": [2.21, 6.29, 10.82], "Si104": [8.06, 3.3, 9.97], "Si105": [2.1, 3.69, 1.55], "Si106": [8.15, 4.56, 3.26], "Si107": [2.12, 8.04, 6.08], "Ba108": [6.43, 3.08, 6.77]}}]}